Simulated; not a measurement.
{"formula": "Hf2CrAl3", "space_group": "P6_3/mmc", "property": "optical response and colour of a metal", "method": {"name": "r²SCAN", "program": "dft", "known_error": "In our tests on 21 metals, its reflectance near 633 nm missed the measured one by 4 percentage points in the median, but by 19 to 28 in copper, TiN and AuAl₂, and in an earlier test by 38 in VN."}, "notes": ["The spectrum is that of independent particles, without local fields or spin–orbit coupling. The free electrons' damping isn't calculated, but taken as 0.1 eV. The transitions between bands are smeared by 0.1 eV, and their lifetimes, which would smooth peaks and dips, are left out.", "A reflectance is a flat surface's at normal incidence, and the colour is that of its mirror reflection in daylight. They and ε are means over polarisations. The film is free-standing and has that mean ε, and the sunlight is AM1.5G. The sphere is far smaller than the wavelength, and a value for a range is a mean over photon energy.", "These are the figures of the magnetic order that is given, and can change much with that order. The plasma energy and colour can be far off if the moments are false.", "The lowest plasmon is taken as the first energy at which ε₁ rises through zero with an ε₂ under 2, or under 5 if that zero is sharp. The strongest peak of energy loss can lie far higher. Over 8 eV ε₁ often grazes zero, so the plasmon can be many eV wide, and another zero could have counted. Its energy hasn't been tested against measurement.", "The remaining notes are on the crystal's structure and ground state.", "r²SCAN can give a metal moments that are too large, or that the real one lacks, and can choose the wrong order."], "values": {"unscreened_plasma_energy_of_free_electrons_eV": 2.95, "least_unscreened_plasma_energy_over_polarisations_eV": 2.62, "polarisation_of_plasmon_and_onset": "along c", "lowest_plasmon_eV": 17.02, "interband_onset_eV": null, "reflectance_percent": {"450 nm": 49, "550 nm": 52, "633 nm": 57, "650 nm": 57}, "permittivity_at_633_nm": {"ε1": 0.81, "ε2": 25}, "interband_ε2": {"0.5 eV": 27, "0.75 eV": 30, "1 eV": 33, "1.25 eV": 27, "1.5 eV": 28, "2 eV": 24, "3 eV": 17, "5 eV": 7.7}, "colour_CIELAB": {"L*": 78, "a*": 2, "b*": 4, "C*": 4}, "sunlight_absorbed_by_an_opaque_piece_percent": 45, "daylight_through_a_10_nm_film_percent": 22, "width_of_hyperbolic_range_eV": 0.0, "absorption_of_a_small_sphere_in_water_um2_per_um3": {"400 to 700 nm": 13, "700 to 1350 nm": 4.1}, "mean_interband_ε2_from_800_to_2500_nm": 29}, "structure": {"cell": {"a": 5.285, "c": 8.513}, "sites": [["Hf", "4f", "1/3", "2/3", 0.0553], ["Cr", "2a", 0, 0, 0], ["Al", "6h", 0.8305, 0.661, 0.25]], "relaxed_in": "r²SCAN", "starting_structure": "a calculated one from the Alexandria database"}, "ground_state": {"method": "r²SCAN", "program": "dft", "energy_above_hull_meV_per_atom": 0, "magnetic_order": "ferromagnetic"}, "notes_on_the_results": {"notes": ["The free electrons' plasma energy is 2.95 eV (2.6 across c and 3.5 along c). The plasmon is given for light polarised along c, where the crystal conducts best. That polarisation's ε₁ first rises through zero at 0.53 eV, but with an ε₂ of 29 that is too damped to count as a plasmon. The lowest zero that is sharp, or has little loss, is the plasmon at 17.02 eV.", "Up to 8 eV, the mean ε₂ of the transitions between bands has local peaks of 33 at 1.0 eV and 10 at 6.2 eV. For light polarised along c, the ε₂ of the transitions between bands is already over 1 at 0.3 eV, the lowest energy that is looked at, so no onset is given. A clear window, in which it stays under 1 just above the plasmon, is looked for only where the plasmon lies under 5 eV.", "At 633 nm, depending on the polarisation, it reflects 58% across c and 54% along c, a contrast of 4 points.", "The absorption of a small sphere of it in water has no strong, clear peak between 0.5 and 5 eV, but rises to 57 μm² per μm³ by 5 eV. The sphere's plasmon needs ε₁ near −3.5 and a small ε₂.", "From 4.82 eV to 5.21 eV, ε₁ is negative for one polarisation and positive for another, and that is the widest of several such stretches. But to count as hyperbolic it has to be larger in size than ε₂ in both, and no such range is 0.05 eV wide. Within that stretch it comes nearest at 5.04 eV, where ε is −0.49 + 8.0i across c and 1.0 + 6.9i along c."]}, "run_times": {"this_property": ["r²SCAN single point with independent-particle optics (12 atoms, 864 k-points, 172 bands, k·p interpolation between the k-points, spin-polarised): 1.8 min on 16 vCPUs (AMD EPYC)."]}}